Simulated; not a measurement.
{"formula": "LiNbSeS", "space_group": "P-3m1", "property": "Bader charges", "method": {"name": "r²SCAN, with Bader's analysis of the density", "program": "our DFT code", "known_error": "In our tests on over 100 crystals, our DFT code's and VASP's mean charges of an element differed by 0.01 e in the median, and by about 0.3 e at most, in perchlorates, where our DFT code's match a calculation with all the electrons."}, "notes": ["A Bader charge is not an oxidation state: in a salt it's usually smaller, and in an alloy it also counts how the atoms share the space.", "Our own script averages the atoms' charges, and gives any maximum of the density on a bond between two like atoms of a non-metal or metalloid to those atoms."], "structure": {"cell": {"a": 3.444, "c": 13.25}, "sites": [["Li", "1a", 0, 0, 0], ["Li", "1b", 0, 0, 0.5], ["Nb", "2c", 0, 0, 0.2397], ["Se", "2d", "1/3", "2/3", 0.3674], ["S", "2d", "1/3", "2/3", 0.1235]], "relaxed_in": "r²SCAN", "starting_structure": "a calculated one from the Open Quantum Materials Database"}, "values": {"mean_charges_e": {"Li": 0.89, "Nb": 1.43, "Se": -1.1, "S": -1.22}, "mean_basin_volumes_Å3": {"Li": 3.5, "Nb": 14.2, "Se": 26.4, "S": 24.0}}, "ground_state": {"method": "r²SCAN", "program": "our DFT code", "energy_above_hull_meV_per_atom": 10, "magnetic_order": "none"}, "notes_on_the_results": {"notes": ["The remaining notes are on the crystal's structure and ground state.", "At its size, the gap in r²SCAN is typically 20 to 40% too narrow, by our tests, and can be under half the real one."]}, "run_times": {"this_property": ["Our DFT code, r²SCAN single point with Bader charges (8 atoms, 363 k-points): 12 s on 4 vCPUs (Intel Xeon)."]}}